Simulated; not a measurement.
{"material": "amorphous Ho₀.₇Si₀.₃O₁.₄₁N₀.₁₆ on Ge", "family": "amorphous insulators on silicon, germanium and other cubic channels", "design": {"channel": "Ge", "host": "Ho", "guest": "Si", "share": 0.3, "nitrogen": 0.1}, "what": "one cell of amorphous Ho₀.₇Si₀.₃O₁.₄₁N₀.₁₆", "formula": "Ho28N6O57Si12", "method": "Quenched from the melt with the learned potential PET-MAD, which also gave the vibrations, and relaxed with its cell in r²SCAN (our DFT code). The gap with vibrations is from one snapshot, so its difference from the gap at rest is noisy. A gap is at Γ. It passes over one filled level for every 20 anions, and up to as many empty ones that are spread over fewer than ten atoms. The optical permittivity is from r²SCAN in VASP.", "check_against_measurements": {"summary": "This method failed its check, against internal photoemission from one group on 12 channels and photoemission from seven groups on silicon. Between channels, a change in the insulator's conduction edge over the channel's valence edge was 0.68 eV off (root mean square), where 0.5 was allowed and predicting no change gives 0.70. A change of insulator was 0.69 eV off for electrons, against 0.64, and 0.87 for holes, against 0.92. Without silica, both were about twice as far off as predicting no change. Against internal photoemission, the conduction edges of insulators other than silica lay 0.5 eV too low on silicon, on average, and 0.5 eV too high on germanium. Barriers for holes were 0.7 eV too high on average, and Al₂O₃'s and HfO₂'s on silicon 0.9 to 2.3 eV too high. Nine of the alloy channels weren't compared, SiGe among them. The channel's gap, which the barrier for electrons subtracts, is unchecked, as are the density, the permittivity and the bonds.", "properties": {}}, "known_limit": "Where our DFT code holds a lanthanide's 4f shell in the core, it uses pslibrary's PAW files with an added f projector. That projector was set by agreement with VASP, so a repeat in VASP isn't wholly independent.", "caveats": ["The learned potential treated Ho as Y. DFT has Ho with its 4f shell in the core, so the edges leave out any 4f levels.", "By our own rule, a cell is partly crystallised if its cations' strongest Bragg peak is over half a perfect crystal's. Glassy ones have 0.15 to 0.4 of it, and some lie between.", "The hybrid's gaps of these glasses can miss those of real films by about 2 eV either way. Silica's is 9.9 eV against a measured 8.9 (Afanas'ev and Stesmans, 2000)."], "quench_ps": 13.8, "partly_crystallised": false, "density_g_cm3": 6.879, "optical_permittivity_zz": 3.494, "gap_ev": {"r2scan": 3.934, "hse06": 4.843, "dielectric_dependent_pbe0": 5.885, "dielectric_dependent_pbe0_with_vibrations": 5.785}, "cations": {"Ho": {"anions_around": 6.536, "median_bond_angstrom": 2.312}, "Si": {"anions_around": 4.0, "median_bond_angstrom": 1.647}}, "largest_force_left_ev_angstrom": 0.028, "structure_from_learned_potential": {"lattice_angstrom": [[11.384, 0.0, 0.0], [0.0, 11.384, 0.0], [0.0, 0.0, 11.384]], "sites_fractional": [["Ho", 0.117, 0.2889, 0.69], ["Ho", 0.3288, 0.059, 0.4701], ["O", 0.5911, 0.2166, 0.5994], ["Si", 0.8734, 0.8964, 0.0072], ["O", 0.0769, 0.667, 0.3129], ["O", 0.0244, 0.3399, 0.0523], ["O", 0.8942, 0.5131, 0.9322], ["Ho", 0.0492, 0.5062, 0.4201], ["O", 0.4476, 0.6888, 0.7985], ["N", 0.6493, 0.7619, 0.6782], ["Ho", 0.8947, 0.7081, 0.2794], ["O", 0.1659, 0.4255, 0.2994], ["Si", 0.2644, 0.5251, 0.5889], ["O", 0.8271, 0.7779, 0.0766], ["Si", 0.6266, 0.4607, 0.8553], ["Ho", 0.6075, 0.8768, 0.0962], ["Si", 0.3245, 0.8465, 0.2222], ["Si", 0.6318, 0.1091, 0.515], ["O", 0.9669, 0.1907, 0.6182], ["O", 0.4923, 0.4359, 0.8169], ["Ho", 0.3248, 0.8263, 0.7445], ["O", 0.305, 0.8837, 0.5653], ["Ho", 0.7003, 0.9429, 0.7646], ["O", 0.6384, 0.6057, 0.885], ["O", 0.9025, 0.6071, 0.7181], ["Ho", 0.7591, 0.0782, 0.2398], ["O", 0.0048, 0.9308, 0.0487], ["O", 0.5614, 0.0839, 0.8062], ["O", 0.9545, 0.3818, 0.7442], ["N", 0.6648, 0.3881, 0.9803], ["O", 0.2078, 0.0812, 0.0915], ["Ho", 0.7467, 0.5966, 0.5711], ["O", 0.3512, 0.512, 0.0695], ["Ho", 0.6435, 0.8515, 0.4693], ["O", 0.1431, 0.1365, 0.3715], ["Ho", 0.9663, 0.1196, 0.447], ["Ho", 0.5176, 0.6081, 0.2894], ["Si", 0.873, 0.4867, 0.7907], ["O", 0.4872, 0.3152, 0.1234], ["O", 0.05, 0.7506, 0.566], ["N", 0.7332, 0.4435, 0.754], ["Ho", 0.0642, 0.7114, 0.7655], ["Ho", 0.078, 0.2715, 0.2304], ["N", 0.2085, 0.8171, 0.1378], ["O", 0.2684, 0.9324, 0.3273], ["O", 0.6, 0.6919, 0.1446], ["Ho", 0.1987, 0.6196, 0.1707], ["O", 0.9602, 0.321, 0.3764], ["O", 0.0129, 0.885, 0.3789], ["O", 0.6945, 0.9059, 0.2819], ["O", 0.8317, 0.785, 0.4775], ["O", 0.9509, 0.9639, 0.5808], ["Ho", 0.3066, 0.3428, 0.4207], ["O", 0.2732, 0.2989, 0.1381], ["Ho", 0.7932, 0.4016, 0.3354], ["Ho", 0.2052, 0.7761, 0.4415], ["O", 0.7771, 0.0013, 0.0461], ["O", 0.7434, 0.4094, 0.5143], ["O", 0.6178, 0.6635, 0.4342], ["Ho", 0.739, 0.5916, 0.0593], ["O", 0.376, 0.1873, 0.8899], ["O", 0.3682, 0.9575, 0.8815], ["Ho", 0.3226, 0.5507, 0.873], ["O", 0.6448, 0.4649, 0.2093], ["O", 0.3794, 0.4413, 0.5888], ["O", 0.245, 0.3764, 0.8171], ["O", 0.7085, 0.2477, 0.1596], ["O", 0.5269, 0.0281, 0.4595], ["Ho", 0.1893, 0.9113, 0.9672], ["Si", 0.9815, 0.4795, 0.0502], ["Ho", 0.098, 0.9806, 0.2241], ["Si", 0.6251, 0.3564, 0.1177], ["O", 0.6082, 0.8303, 0.9014], ["O", 0.7376, 0.1567, 0.4223], ["O", 0.2577, 0.5972, 0.4678], ["O", 0.1558, 0.4302, 0.5641], ["N", 0.5368, 0.0751, 0.0343], ["O", 0.7048, 0.0061, 0.5847], ["O", 0.4346, 0.9201, 0.1759], ["O", 0.1003, 0.5553, 0.023], ["O", 0.1173, 0.8927, 0.7802], ["Ho", 0.7895, 0.2809, 0.6492], ["Ho", 0.6968, 0.1677, 0.9538], ["Ho", 0.1983, 0.2489, 0.9582], ["Si", 0.3732, 0.3993, 0.1536], ["O", 0.1069, 0.1522, 0.8298], ["O", 0.2921, 0.2104, 0.5904], ["O", 0.3562, 0.7225, 0.2891], ["O", 0.2325, 0.6125, 0.6969], ["N", 0.8975, 0.526, 0.1666], ["O", 0.4, 0.4504, 0.2838], ["Ho", 0.391, 0.1243, 0.1646], ["Ho", 0.427, 0.2819, 0.7138], ["O", 0.224, 0.7265, 0.8883], ["O", 0.8661, 0.569, 0.4065], ["Ho", 0.9778, 0.0375, 0.7593], ["Si", 0.957, 0.8442, 0.5079], ["Si", 0.5871, 0.7217, 0.8067], ["Si", 0.4588, 0.0689, 0.907], ["O", 0.8011, 0.1257, 0.8001], ["O", 0.3866, 0.1915, 0.342], ["O", 0.9429, 0.1033, 0.2471], ["O", 0.872, 0.8886, 0.8631]]}, "structure_after_r2scan": {"lattice_angstrom": [[11.368, 0.444, 0.027], [0.444, 11.188, 0.217], [0.027, 0.217, 11.317]], "sites_fractional": [["Ho", 0.1225, 0.2801, 0.6786], ["Ho", 0.3182, 0.0541, 0.4586], ["O", 0.5843, 0.223, 0.5804], ["Si", 0.8706, 0.8874, 0.0096], ["O", 0.0875, 0.6967, 0.2789], ["O", 0.0362, 0.379, 0.0786], ["O", 0.8824, 0.5226, 0.9488], ["Ho", 0.0704, 0.5342, 0.4067], ["O", 0.4499, 0.6859, 0.7932], ["N", 0.6527, 0.7592, 0.6784], ["Ho", 0.88, 0.7294, 0.2771], ["O", 0.1757, 0.4036, 0.3211], ["Si", 0.2638, 0.5223, 0.5901], ["O", 0.813, 0.7732, 0.0754], ["Si", 0.655, 0.4419, 0.8548], ["Ho", 0.6135, 0.8739, 0.1045], ["Si", 0.3389, 0.8613, 0.2173], ["Si", 0.6289, 0.1063, 0.5062], ["O", 0.9558, 0.2036, 0.6275], ["O", 0.5327, 0.3989, 0.8026], ["Ho", 0.2966, 0.8082, 0.7399], ["O", 0.306, 0.8749, 0.5589], ["Ho", 0.6925, 0.9351, 0.7683], ["O", 0.6405, 0.5887, 0.8769], ["O", 0.9283, 0.5977, 0.7333], ["Ho", 0.7791, 0.0616, 0.2467], ["O", 0.0019, 0.9087, 0.0544], ["O", 0.5273, 0.0978, 0.7918], ["O", 0.0217, 0.3835, 0.8171], ["N", 0.6793, 0.3794, 0.9912], ["O", 0.1667, 0.1184, 0.1052], ["Ho", 0.7706, 0.6035, 0.5813], ["O", 0.3529, 0.5247, 0.0529], ["Ho", 0.6386, 0.8471, 0.4729], ["O", 0.1355, 0.1153, 0.3905], ["Ho", 0.9601, 0.1275, 0.4473], ["Ho", 0.5159, 0.6014, 0.2989], ["Si", 0.9047, 0.4756, 0.8121], ["O", 0.486, 0.3141, 0.1089], ["O", 0.0558, 0.747, 0.5263], ["N", 0.7761, 0.423, 0.7663], ["Ho", 0.0412, 0.7118, 0.8468], ["Ho", 0.0969, 0.262, 0.2403], ["N", 0.2488, 0.8664, 0.102], ["O", 0.2565, 0.9271, 0.3218], ["O", 0.5841, 0.6889, 0.15], ["Ho", 0.2125, 0.6747, 0.1076], ["O", 0.9628, 0.32, 0.3785], ["O", 0.9622, 0.9121, 0.3647], ["O", 0.7183, 0.8822, 0.2812], ["O", 0.8262, 0.7902, 0.4977], ["O", 0.9566, 0.9634, 0.5849], ["Ho", 0.3256, 0.3471, 0.4183], ["O", 0.2701, 0.318, 0.1155], ["Ho", 0.8087, 0.428, 0.3428], ["Ho", 0.2193, 0.7694, 0.4333], ["O", 0.7772, 0.0007, 0.0465], ["O", 0.7434, 0.4235, 0.5199], ["O", 0.6257, 0.6612, 0.4321], ["Ho", 0.7197, 0.5841, 0.064], ["O", 0.3287, 0.1407, 0.9368], ["O", 0.3685, 0.9396, 0.8531], ["Ho", 0.3504, 0.5336, 0.8531], ["O", 0.6445, 0.4468, 0.2165], ["O", 0.3825, 0.4322, 0.5939], ["O", 0.2712, 0.3589, 0.8095], ["O", 0.687, 0.2109, 0.1566], ["O", 0.527, 0.0333, 0.4483], ["Ho", 0.1946, 0.9864, 0.9471], ["Si", 0.9678, 0.5117, 0.0714], ["Ho", 0.0896, 0.9759, 0.2179], ["Si", 0.626, 0.3424, 0.1235], ["O", 0.6098, 0.8164, 0.9041], ["O", 0.7411, 0.1461, 0.4208], ["O", 0.2673, 0.5823, 0.4569], ["O", 0.1484, 0.4442, 0.5748], ["N", 0.5321, 0.0492, 0.0178], ["O", 0.6953, 0.0002, 0.5896], ["O", 0.4552, 0.9332, 0.2139], ["O", 0.0524, 0.6174, 0.0292], ["O", 0.115, 0.8859, 0.8005], ["Ho", 0.7659, 0.2766, 0.6412], ["Ho", 0.6776, 0.1588, 0.9558], ["Ho", 0.1613, 0.2819, 0.9531], ["Si", 0.3703, 0.4073, 0.1409], ["O", 0.1019, 0.1415, 0.8348], ["O", 0.293, 0.2045, 0.5853], ["O", 0.3546, 0.7225, 0.272], ["O", 0.2487, 0.6183, 0.691], ["N", 0.8766, 0.5452, 0.1839], ["O", 0.4026, 0.4497, 0.2711], ["Ho", 0.3818, 0.1317, 0.1401], ["Ho", 0.4289, 0.2681, 0.707], ["O", 0.2251, 0.6851, 0.904], ["O", 0.8833, 0.5823, 0.4171], ["Ho", 0.9674, 0.0382, 0.7583], ["Si", 0.9507, 0.8504, 0.5008], ["Si", 0.5867, 0.7158, 0.8046], ["Si", 0.4436, 0.0487, 0.8995], ["O", 0.7836, 0.1137, 0.8001], ["O", 0.3588, 0.189, 0.3206], ["O", 0.9483, 0.1221, 0.2408], ["O", 0.8761, 0.8739, 0.8647]]}, "run_times": ["r²SCAN and HSE06 on the channel's crystal in our DFT code (8 atoms): 44 s on 16 vCPUs (Intel Xeon).", "melt, quench and vibrations of the glass with PET-MAD, 6 runs (103 atoms): 984 to 1,941 s each on 4 vCPUs (AMD EPYC, Intel Xeon).", "r²SCAN relaxation of the glass in our DFT code, 6 runs (103 atoms): 131 to 362 s each on 16 vCPUs (AMD EPYC, Intel Xeon).", "levels of the glass in our DFT code, once with HSE06 and twice with dielectric-dependent PBE0, 6 runs (103 atoms): 192 to 350 s each on 16 vCPUs (AMD EPYC, Intel Xeon).", "melt and quench of the insulator on the channel with PET-MAD, 10 runs (232 atoms): 513 to 1,157 s each on 16 vCPUs (AMD EPYC, Intel Xeon).", "r²SCAN relaxation of the stack in our DFT code, 10 runs (232 atoms): 349 to 1,801 s each on 16 vCPUs (AMD EPYC, Intel Xeon)."]}